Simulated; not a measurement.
{"formula": "LaUPu2O8", "space_group": "Pmmm", "property": "magnetic ordering temperature, exchange couplings and magnons", "method": {"name": "r²SCAN+U (U = 1 eV on uranium and 1 eV on Pu) fit to collinear orders' energies, with a classical Monte Carlo", "program": "The DFT code and UppASD 6.0.2", "known_error": "Our tests had too few crystals with such spins to give its error."}, "notes": ["Because of the f moments of Pu and U, none of the figures below is given as a value.", "The couplings are from the energies of collinear orders, with the relaxed crystal held. 28 runs were made, in cells of up to 24 atoms. The k-meshes have 30 to 60 points. The order's distortion, which is averaged out of the structure, is left out of these runs too. It lowers the calculated order, so the model can understate that order's stability and its ordering temperature.", "The Curie–Weiss temperature is much rougher than an ordering temperature, and can have the wrong sign where couplings compete.", "With a U the couplings and magnons may still be too strong. Classical spins order too low, which can hide that in the temperature.", "The remaining notes are on the crystal's structure and ground state.", "The ground state's moments on uranium and plutonium are the spins alone, without the orbital moments that spin–orbit coupling brings. The real moments on uranium and plutonium, and their order, may be quite different, or they may vanish.", "In our tests on UO₂, CeO₂ and CeF₃, the gap in r²SCAN+U was about 1 to 3 eV too narrow (against the measured gaps in Chen and Kaltsoyannis, J. Phys. Chem. C 126, 11426, 2022; Lukens et al., Chemical Science, 2023; and Itoh et al., Journal of Luminescence, 2009).", "r²SCAN+U can choose the wrong magnetic order, or give one to a crystal that really has none."], "caution": "The crystal's structure or ground state is in some doubt; see the notes after the results.", "structure": {"cell": {"a": 3.972, "b": 5.443, "c": 7.555}, "sites": [["La", "1a", 0, 0, 0], ["U", "1c", 0, 0, 0.5], ["Pu", "2t", 0.5, 0.5, 0.2524], ["O", "2o", 0.5, 0.2676, 0], ["O", "2p", 0.5, 0.2411, 0.5], ["O", "4u", 0, 0.2521, 0.2728]], "relaxed_in": "r²SCAN+U (U = 1 eV on uranium and 1 eV on Pu)", "starting_structure": "a calculated one from the Alexandria database"}, "values": {"neel_temperature_K": null}, "ground_state": {"method": "r²SCAN+U", "program": "dft", "energy_above_hull_meV_per_atom": 29, "magnetic_order": "antiferromagnetic"}, "notes_on_the_results": {"notes": ["They are fitted to E = −Σ J e·e over pairs of unit vectors, so a positive J favours parallel spins. There are 16 couplings, out to 7.6 Å, which take in those of longer bonds. Of the couplings, 10 are too small to tell from none, and taken as none. The fit has no separate term for one bond within that reach, at 6.81 Å, so its coupling is either missing or taken in by others. The fit misses the energies by 0.33 meV per spin, where those energies span 11 meV per spin. With only 7 of the couplings it misses by 0.47, so the others may be standing in for something else, and the results are rough. The spins are U 1.0 and Pu 4.0 μB, by the orders' net moments. Spin–orbit coupling is left out, and the functional describes the f moments of Pu and U badly, so what follows may be far from the truth.", "The chief couplings in meV, each with the first atom's number of such neighbours and how their spins lie: Pu–Pu +1.5 (1 at 3.81 Å, parallel), −1.7 (2 at 3.97 Å, opposed), +0.43 (2 at 5.46 Å, parallel), +0.25 (2 at 6.60 Å, parallel); U–Pu +0.30 (8 at 3.85 Å, half opposed); U–U −9.9 (2 at 3.97 Å, opposed).", "All of one atom's couplings add up to: U +19.8, Pu +6.33 meV. In such a sum each counts as positive where it favours this order. In the model, parallel spins lie 8.1 meV per spin above this order, with the structure held.", "In the model this order is stable against every small turn, so no spiral, canting or other order lies lower.", "In a classical Monte Carlo (UppASD) it orders at 16 K, against 77 K in mean field. Many other orders have almost the same energy, and the order in which the simulated sample began may only be frozen in, so the Monte Carlo's figure is an upper bound. The Curie–Weiss temperature is −2.3 K for these classical spins.", "Magnons, by UppASD's linear spin-wave theory without anisotropy: their band is 40 meV wide, and long waves travel at 1.2 km/s in the fastest direction. The long waves' speed in the slowest direction couldn't be settled.", "With the same couplings, quantum spins that all had one S would have mean-field and Curie–Weiss temperatures (S + 1)/S times as large as these classical ones. But the model's moments differ in size, and if the real spins do too, no such factor holds.", "The remaining notes are on the crystal's structure and ground state.", "An order of the f orbitals shifts atoms by up to 0.02 Å, which is averaged out in the structure that is given."]}, "run_times": {"this_property": ["r²SCAN+U single point, 22 runs (spin-polarised): from 2.7 min (12 atoms, 60 k-points) to 12 min (24 atoms, 45 k-points) on 4 vCPUs (Intel Xeon), summing to 2.5 h.", "r²SCAN+U single point, 6 runs (24 atoms, spin-polarised): from 68 s (40 k-points) to 6.9 min (45 k-points) on 16 vCPUs, summing to 15 min.", "UppASD, classical Heisenberg Monte Carlo temperature scan with the model's ground state and spin waves (6 spins and 32 couplings per cell, supercells of some thousands of spins): 13 s on 16 vCPUs (Intel Xeon).", "Together these used 14 vCPU-hours."]}}